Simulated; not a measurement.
{"material": "amorphous B₅₄C₃₃N₁₃ at 2.160 g/cm³", "family": "covalent amorphous films", "design": {"base": "B", "second": "N", "second_percent": 13, "third": "C", "third_percent": 33, "fourth": null, "fourth_percent": 0, "packing": 71}, "nominal_atomic_percent": {"B": 54.0, "C": 33.0, "N": 13.0}, "method": "Learned potentials (NEPs) cooled 6 melts of about 100 atoms (starting temperature 3400 to 4000 K) at 7.4 to 8.7 K/ps, at the design's density. Of several coolings of each, the amorphous one of lowest energy was annealed by the learned potential PET-MAD. The amorphous ones were 6 from NEP89. r²SCAN+rVV10 then relaxed each glass's atoms at 0 K. Springs hindered gas molecules from forming while it was hot, and where there is Si they also hinder any O from bonding to C or H. The density is an input. So fast a quench leaves far more dangling bonds than a real film has, and the composition may really crystallise or unmix. VASP then calculated the cells in r²SCAN+rVV10 at one k-point, without spin. A cell counts as relaxed if no force is over 0.15 eV/Å. A learned potential proposes how the ions follow a strain or a field, and directions in which it slides are pinned. That can leave one cell's modulus a fifth too high. The moduli are Voigt's averages, an upper bound. Neighbours are counted within 0.4 Å of the sum of their covalent radii but not across four-membered rings, and their means are over the atoms other than hydrogen. The mean bond length averages each kind of bond's median, and leaves out bonds to hydrogen. The formation energy is from the elements' crystals and molecules, whose runs had their own cutoff and k-meshes, with no correction. The electrons' responses are plain r²SCAN's. The spectrum is of independent electrons on a finer mesh, with the empty bands raised by HSE06's shift. The index is at 633 nm, from ε∞ in a finite field, with that spectrum's dispersion. A defect's absorption can pull a cell's index below √ε∞.", "check_against_measurements": {"summary": "Against measurements on deposited films, at their measured densities, this method's mean error, and its root-mean-square error in a change, were: Young's modulus 15% high and 31% (9 cases, and 4 with no value); index 31% high and 76% (10 cases, and 7 with no value); dielectric constant κ 4% low and 23% (13 cases, and 1 with no value). Over amorphous materials of all sorts, they were 1% high and 2% for 50 bond lengths, and 1% high and 13% for 53 coordination numbers. The index did no better than predicting no change. No formation energy or thermal conductivity was compared.", "properties": {"Young's modulus": {"bar": "missed, with an error in a change of 31%, against a bar of 22% and 143% for predicting no change", "least_change_taken_as_resolved": "37%"}, "dielectric constant κ": {"bar": "missed, with an error in a change of 23%, against a bar of 15% and 40% for predicting no change", "least_change_taken_as_resolved": "27%"}, "mean bond length": {"bar": "missed, with an error in a change of 2.7% among films, against a bar of 2% and 22% for predicting no change", "least_change_taken_as_resolved": "4%"}, "mean coordination number": {"bar": "missed, with an error in a change of 13% (15% among films), against a bar of 10% and 69% for predicting no change", "least_change_taken_as_resolved": "17%"}}, "failed": {"refractive index": "an error in a change of 76%, against a bar of 3.5% and 18% for predicting no change"}}, "density_g_per_cm3": {"mean": 2.16, "standard_error": 0.0, "cells": 6}, "youngs_modulus_gpa": {"mean": 231.999, "standard_error": 5.659, "cells": 6}, "refractive_index": {"mean": 2.873, "standard_error": 0.026, "cells": 3}, "static_dielectric_constant": {"mean": 11.541, "standard_error": 1.481, "cells": 3}, "mean_coordination": {"mean": 3.603, "standard_error": 0.057, "cells": 6}, "mean_bond_length_angstrom": {"mean": 1.587, "standard_error": 0.004, "cells": 6}, "formation_energy_ev_per_atom": {"mean": 0.023, "standard_error": 0.006, "cells": 6}, "pressure_gpa": {"mean": -3.903, "standard_error": 0.853, "cells": 6}, "reuss_lower_bound_on_youngs_modulus_gpa": 212.606, "neighbours": {"B": {"B": {"number": 0.877, "median_distance_angstrom": 1.807}, "C": {"number": 1.932, "median_distance_angstrom": 1.591}, "N": {"number": 0.769, "median_distance_angstrom": 1.473}}, "C": {"B": {"number": 3.162, "median_distance_angstrom": 1.591}, "C": {"number": 0.636, "median_distance_angstrom": 1.501}}, "N": {"B": {"number": 3.192, "median_distance_angstrom": 1.473}}}, "notes_on_the_results": {"remarks": ["Cell 1 gave no response to a field. Its ε∞ was very uneven or far too large, as a level in the gap can make it, and is left out.", "HSE06's highest filled and lowest empty levels at Γ, which may be a defect's, lie 0.89, 1.27, 1.06, 1.49 eV apart in the cells. It puts the six levels on each side of the gap 0.60 eV further apart, on average, than r²SCAN does.", "The cells' own indices are 2.827, 2.896, 2.904.", "These cells' mean spectrum absorbs at the index's wavelength (α is about 100,000 cm⁻¹), so that figure is the real part."]}, "run_times": ["melt and quenches on learned NEPs in LAMMPS, and an anneal on PET-MAD-S 1.6, 6 runs (98 to 102 atoms): 5,189 to 7,275 s each on 4 vCPUs (AMD EPYC).", "r²SCAN+rVV10 relaxation in VASP, 6 runs (98 to 102 atoms): 619 to 1,039 s each on 16 vCPUs (AMD EPYC, Intel Xeon).", "r²SCAN response to a field in VASP, 4 runs (98 to 102 atoms): 762 to 1,262 s each on 16 vCPUs (AMD EPYC).", "r²SCAN+rVV10 force constants in VASP, with no result: 357 s on 16 vCPUs (AMD EPYC).", "r²SCAN+rVV10 elastic constants in VASP, 6 runs (98 to 102 atoms): 621 to 1,279 s each on 16 vCPUs (AMD EPYC, Intel Xeon).", "HSE06 levels in VASP, 4 runs (98 to 102 atoms): 56 to 81 s each on 16 vCPUs (AMD EPYC, Intel Xeon).", "r²SCAN optical spectrum in VASP, 4 runs (98 to 102 atoms): 199 to 466 s each on 16 vCPUs (AMD EPYC, Intel Xeon).", "r²SCAN+rVV10 force constants in VASP, 3 runs (98 to 102 atoms): 396 to 712 s each on 16 vCPUs (AMD EPYC, Intel Xeon)."]}